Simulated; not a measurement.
{"formula": "Sc8AsP3Te4", "space_group": "R-3m", "property": "electric field gradients and quadrupole couplings", "method": {"name": "r²SCAN", "program": "dft", "known_error": "In our tests on 74 crystals, 83 quadrupole couplings of various elements lay typically 10% from the measured ones, and within 25% four times in five, though small ones can be far off."}, "notes": ["The gradients are for atoms at rest. Vzz is the tensor's principal value of largest size. A coupling is the size of eQVzz/h, for the isotope's tabulated quadrupole moment Q (Stone, IAEA, INDC(NDS)-0833, 2021). A site's number counts its element's sites in the structure's order.", "Spin–orbit coupling is left out, which can move the gradients at and beside Te. In our tests it moved some heavy elements' by next to nothing, and Bi's in Bi₂Se₃ by over half."], "caution": "Some of these results are doubtful; see the notes after them.", "structure": {"cell": {"a": 7.846, "c": 19.959}, "sites": [["Sc", "6c", 0, 0, 0.2647], ["Sc", "18h", 0.1636, 0.8364, 0.5972], ["As", "3a", 0, 0, 0], ["P", "9e", 0.5, 0, 0], ["Te", "3b", 0, 0, 0.5], ["Te", "9d", 0.5, 0, 0.5]], "relaxed_in": "r²SCAN", "starting_structure": "a calculated one from the Alexandria database"}, "values": {"sites": {"Sc1": {"Vzz_1e21_V_per_m2": 0.12, "asymmetry": 0.0, "isotope": "45Sc", "quadrupole_coupling_size_MHz": 0.64, "highest_NQR_line_MHz": 0.137}, "Sc2": {"Vzz_1e21_V_per_m2": 0.28, "asymmetry": 0.12, "isotope": "45Sc", "quadrupole_coupling_size_MHz": 1.51, "highest_NQR_line_MHz": 0.323}, "As": {"Vzz_1e21_V_per_m2": 0.16, "asymmetry": 0.0, "Vzz_axis": "along c", "isotope": "75As", "quadrupole_coupling_size_MHz": 1.18, "highest_NQR_line_MHz": 0.592}, "P": {"Vzz_1e21_V_per_m2": -0.13, "asymmetry": 0.21}, "Te1": {"Vzz_1e21_V_per_m2": 5.69, "asymmetry": 0.0}, "Te2": {"Vzz_1e21_V_per_m2": 5.2, "asymmetry": 0.3}}}, "ground_state": {"method": "r²SCAN", "program": "dft", "energy_above_hull_meV_per_atom": 38, "magnetic_order": "none"}, "notes_on_the_results": {"notes": ["By Löwdin's projections, As's p orbital along the axis of Vzz holds 1.41 electrons, and the two across it 1.39 each on average. These counts move charge from anions to cations, so they compare only between sites with like neighbours, and to about 0.03 electron. In our tests an imbalance of under 0.2 electron followed the gradient poorly.", "At Sc1, Sc2, P, Te1 and Te2, a coarser mesh of k-points may change the gradient by up to a quarter, or by 0.04 × 10²¹ V/m² where it is small."]}, "run_times": {"this_property": ["r²SCAN single point with electric field gradients, 2 runs (16 atoms): 13 s (320 k-points) and 17 s (8×8×8 k-mesh) on 16 vCPUs (AMD EPYC).", "r²SCAN single point (16 atoms, 700 k-points): 27 s on 16 vCPUs (AMD EPYC).", "Together these used 15 vCPU-minutes."]}}